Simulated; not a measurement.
{"series": "Co on Sr's site in different crystals", "what_changes": "the host, in order of its band gap", "about": "These values are gathered from the members' own records, and the series may have further members that aren't given here. A pair of members is compared in the methods that have both. The methods disagree on it if two put it in opposite orders, each by more than any stated margin, and it's otherwise too close to tell if one is within that margin. Signs are counted likewise. A percentage is null where the mean size is within the margin. Agreement between methods doesn't show that they're right.", "quantities": [{"quantity": "the donor level, at which it stops being positive, in eV below the conduction-band bottom", "methods_and_checks": ["Each member is one guest atom in a supercell at one k-point, corrected for the cell's size, and usually by a larger cell in r²SCAN, which in narrow gaps has four. With VASP its structures were searched for in PBEsol and relaxed in r²SCAN, with rVV10 where that is named. The hybrids HSE06 and DD-RSH-CAM, in our DFT code, start mainly from those and from each other's, and r²SCAN's levels are set against HSE06's band edges, so the three aren't independent. Spin–orbit coupling is left out. Where an element has several sites, members may be on different ones. A value that isn't settled is left out, and the members' own records have further doubts. On 104 measured levels r²SCAN was 14% of the gap off on average, which passed our mark. It missed on 3d metals on a site and in Ge. On 105 measured levels HSE06 was 13% of the gap off on average, which passed our mark. It missed on 3d metals on a site, on interstitials and in Ge. On 98 measured levels DD-RSH-CAM was 16% of the gap off on average, which passed our mark. It missed on 3d metals on a site, on interstitials, in Ge, on single acceptors, on interstitial hydrogen and on 3d metals. The tests of the method as it's run here weren't blind: the calculation, and our rules for which values count, were refined after results on those cases had been seen, though nothing was fitted to them. In earlier blind tests against measurement, all three passed our mark on hydrogen and missed it on single donors, and r²SCAN passed it on 3d metals and missed it on single acceptors. A level in the gap is never negative, so the tally of signs says nothing here."], "members": [{"member": "SrTiO3 (Pm-3m)", "note": "The host is probably unstable at 0 K. It has no larger supercell. It was also given starting structures that our other runs suggested, which other members may have lacked.", "r²SCAN": 1.65, "HSE06": 1.9, "DD-RSH-CAM": 2.93}, {"member": "SrBi2Ta2O9 (Cmc2_1)", "note": "It isn't settled in HSE06 and DD-RSH-CAM. At a charge of +4 the larger supercell gave no usable energy for its lowest state.", "r²SCAN": 2.24}]}, {"quantity": "the acceptor level, at which it turns negative, in eV above the valence-band top", "methods_and_checks": ["Each member is one guest atom in a supercell at one k-point, corrected for the cell's size, and usually by a larger cell in r²SCAN, which in narrow gaps has four. With VASP its structures were searched for in PBEsol and relaxed in r²SCAN, with rVV10 where that is named. The hybrids HSE06 and DD-RSH-CAM, in our DFT code, start mainly from those and from each other's, and r²SCAN's levels are set against HSE06's band edges, so the three aren't independent. Spin–orbit coupling is left out. Where an element has several sites, members may be on different ones. A value that isn't settled is left out, and the members' own records have further doubts. On 104 measured levels r²SCAN was 14% of the gap off on average, which passed our mark. It missed on 3d metals on a site and in Ge. On 105 measured levels HSE06 was 13% of the gap off on average, which passed our mark. It missed on 3d metals on a site, on interstitials and in Ge. On 98 measured levels DD-RSH-CAM was 16% of the gap off on average, which passed our mark. It missed on 3d metals on a site, on interstitials, in Ge, on single acceptors, on interstitial hydrogen and on 3d metals. The tests of the method as it's run here weren't blind: the calculation, and our rules for which values count, were refined after results on those cases had been seen, though nothing was fitted to them. In earlier blind tests against measurement, all three passed our mark on hydrogen and missed it on single donors, and r²SCAN passed it on 3d metals and missed it on single acceptors. A level in the gap is never negative, so the tally of signs says nothing here."], "members": [{"member": "SrTiO3 (Pm-3m)", "note": "None is counted, though there may be one, in HSE06. The host is probably unstable at 0 K. It has no larger supercell. It was also given starting structures that our other runs suggested, which other members may have lacked.", "r²SCAN": 2.9, "DD-RSH-CAM": 3.97}, {"member": "SrBi2Ta2O9 (Cmc2_1)", "note": "It isn't settled in HSE06 and DD-RSH-CAM. At a charge of +4 the larger supercell gave no usable energy for its lowest state.", "r²SCAN": 3.23}]}, {"quantity": "formation energy from the elements at 0 K, with the Fermi level in mid-gap, in eV", "methods_and_checks": ["The guest comes from its element at 0 K, and any atom that it replaces returns to its own, so no compound limits their chemical potentials. The Fermi level is in the middle of HSE06's gap, and each method has its own lowest charge there. The elements have r²SCAN's structures and magnetic orders in each method, but for weak moments and moves worth under 0.05 eV, and any change that r²SCAN found in a larger supercell is added in each. Unless it's noted otherwise, the r²SCAN and rev-vdW-DF2 values are VASP's, shifted by our DFT code's difference from it on single points in r²SCAN. The HSE06 value comes from the same code and supercells as its levels, with no dispersion forces. The rev-vdW-DF2 value comes from single points in VASP on r²SCAN's structures and spins, at each charge within 0.5 eV of the lowest in r²SCAN. HSE06's and rev-vdW-DF2's formation energies haven't been checked against measurements."], "members": [{"member": "SrTiO3 (Pm-3m)", "note": "The charge in mid-gap is +1 in r²SCAN, 0 in HSE06, +1 in rev-vdW-DF2. HSE06's value rests on elemental Co, and a hybrid is poorly suited to a magnetic metal. The shift of VASP's values is 0.21 eV downwards. The host is probably unstable at 0 K. It has no larger supercell. It was also given starting structures that our other runs suggested, which other members may have lacked.", "r²SCAN": 5.99, "HSE06": 4.75, "rev-vdW-DF2": 6.42}, {"member": "SrBi2Ta2O9 (Cmc2_1)", "note": "The charge in mid-gap is 0 in r²SCAN, +1 in rev-vdW-DF2. At a charge of +4 the larger supercell gave no usable energy for its lowest state.", "r²SCAN": 6.18, "rev-vdW-DF2": 6.8}], "agreement": {"margin": 0.1, "all methods": {"on_each_member's_sign": {"agree": 2, "disagree": 0}, "on_each_pair's_order": {"agree": 1, "disagree": 0}}, "rev-vdW-DF2 against r²SCAN": {"on_each_member's_sign": {"agree": 2, "disagree": 0}, "on_each_pair's_order": {"agree": 1, "disagree": 0}, "mean_difference": 0.525, "mean_absolute_difference_as_percent_of_the_mean_size": 8.6, "mean_absolute_difference_in_changes_between_members_as_percent_of_their_mean_size": 100.0}}}]}